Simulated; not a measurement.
{"formula": "PbLa2I2", "space_group": "P-3m1", "property": "spin–orbit splittings at the band edges", "method": {"name": "r²SCAN with spin–orbit coupling", "program": "dft", "known_error": "In our tests on 11 semiconductors with no atom heavier than tellurium, r²SCAN's split-off energies were typically 5% under the measured ones (in Carrier and Wei, arXiv:cond-mat/0403409), while its gaps are usually too narrow, and its spin splittings have had only one test against measurement (Sakano et al., arXiv:1205.3005)."}, "notes": ["The bands, and so the gap, were made self-consistent with spin–orbit coupling, with no atom moved.", "The crystal has an inversion, which with time reversal keeps every level twofold, so no band's spins are split.", "The remaining notes are on the crystal's structure and ground state.", "The ground state's two gaps alone don't show whether spin–orbit coupling has inverted the bands.", "Without spin–orbit coupling, the gap in r²SCAN+rVV10 of a compound of Pb, Bi or Po can be far wider than the real one, as it is in PbTe and Bi₂Te₃.", "With spin–orbit coupling a gap in r²SCAN+rVV10 is usually too narrow, unless the bands are inverted, so it needn't be nearer the real one than the gap without."], "caution": "Some of these results are doubtful; see the notes after them.", "values": {"r²SCAN_gap_without_the_coupling_eV": 0.42, "r²SCAN_gap_with_the_coupling_eV": 0.13, "valence_top_at": "Γ", "conduction_bottom_at": "M", "valence_spin_splitting_meV": 0, "valence_spin_splitting_coefficient_α_eV_Å": 0, "conduction_spin_splitting_meV": 0, "conduction_spin_splitting_coefficient_α_eV_Å": 0}, "structure": {"cell": {"a": 4.645, "c": 10.861}, "sites": [["Pb", "1a", 0, 0, 0], ["La", "2d", "1/3", "2/3", 0.1666], ["I", "2d", "1/3", "2/3", 0.6537]], "relaxed_in": "r²SCAN+rVV10", "starting_structure": "a calculated one from the Open Quantum Materials Database"}, "ground_state": {"method": "r²SCAN+rVV10", "program": "dft", "energy_above_hull_meV_per_atom": 0, "magnetic_order": "none"}, "notes_on_the_results": {"notes": ["In so narrow a gap the coupling may have inverted the bands, which this calculation doesn't check.", "Without the coupling, the valence edge at Γ has three levels within 689 meV. With it, the second pair of levels there lies 357 meV lower than the first, and the third 1.37 eV lower. The closest fit to one threefold level has a split-off energy of 1.02 eV. That doesn't count as a value, since levels so far apart may be unrelated, and fit by chance.", "Without the coupling, the conduction edge isn't a threefold level that lies clear of the other bands, so it gets no split-off energy."]}, "run_times": {"this_property": ["r²SCAN single point, 2 runs (5 atoms): 8 s (75 k-points) and 13 s (243 k-points) on 4 vCPUs (Intel Xeon).", "r²SCAN single point with band energies, 2 runs (5 atoms, 144 k-points): 5 s (bands at 8 k-points) and 8 s (bands at 70 k-points) on 4 vCPUs (AMD EPYC).", "r²SCAN+SOC single point with band energies (5 atoms, 72 k-points, with a search for the band edges over many further k-points): 6 s on 16 vCPUs (AMD EPYC).", "Together these used 3.9 vCPU-minutes."]}}